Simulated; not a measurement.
{"formula": "TlBa2OsO6", "space_group": "C2/m", "property": "magnetic ground state among collinear orders", "method": {"name": "r²SCAN", "program": "dft", "known_error": "On oxides and halides that come out as metals without a U in our tests, it told rightly whether a magnet has a net moment or is an antiferromagnet in 25 of 44, and gave moments to 32 of 38 that have no magnetic order. Its competing phases and elements may have used any of our builds. Put on one zero, their energies agreed within 0.13 meV per atom in nine of ten, but about one magnetic run in fifty ended in another state."}, "notes": ["The moments are spins alone, and a site's is that within a sphere whose radius is about 0.4 of its atom's shortest bond. That holds only a third to three quarters of a 4d or 5d ion's spin.", "A label such as O2 counts that element's sites, in the structure's order.", "The values with spin–orbit coupling rest on a further run, with no atom moved and the spins started along c. All the others leave it out.", "Without a U, r²SCAN can turn an insulating oxide or halide with moments into a metal.", "The magnetic orders were compared without spin–orbit coupling, which is strong on Os, and can change which is lowest.", "r²SCAN can give a metal moments that are too large, or that the real one lacks, and can choose the wrong order."], "caution": "Some of these results are doubtful; see the notes after them.", "structure": {"cell": {"a": 10.371, "b": 6.011, "c": 6.343, "beta": 121.98}, "sites": [["Tl", "2a", 0, 0, 0], ["Ba", "4i", 0.2403, 0, 0.7271], ["Os", "2d", 0, 0.5, 0.5], ["O", "4i", 0.3092, 0, 0.2085], ["O", "8j", 0.0666, 0.2762, 0.3651]], "relaxed_in": "r²SCAN", "starting_structure": "a calculated one from the Alexandria database"}, "values": {"magnetic_order": "antiferromagnetic", "kind_of_order_is_decided_in_this_method": false, "net_moment_μB_per_formula_unit": 0.0, "site_moments_μB": {"Os": [0.41, -0.41], "O2": [0.07, -0.07]}, "with_spin_orbit": {"sizes_of_spin_moments_μB": {"Os": 0.37}}, "without_it_on_the_same_k_points": {"sizes_of_spin_moments_μB": {"Os": 0.41}}, "list_of_orders": [{"order": "the ground state's order (spins opposed in all of the Os–Os pairs at 5.99 Å, none at 6.01 Å and all at 6.34 Å)", "energy_meV_per_magnetic_atom": -2.8}, {"order": "spins opposed in half of the Os–Os pairs at 5.99 Å, all at 6.01 Å and none at 6.34 Å", "energy_meV_per_magnetic_atom": -0.9}, {"order": "spins opposed in half of the Os–Os pairs at 5.99 Å, all at 6.01 Å and all at 6.34 Å", "energy_meV_per_magnetic_atom": -0.7}, {"order": "parallel spins", "energy_meV_per_magnetic_atom": 0}]}, "ground_state": {"method": "r²SCAN", "program": "dft", "energy_above_hull_meV_per_atom": 55}, "notes_on_the_results": {"notes": ["By their coarse meshes of k-points, the list's energies can be several meV off.", "The crystal's relaxation began in space group R-3 with 10 atoms in the primitive cell, and didn't keep that symmetry.", "The magnetic order is undecided, since the lowest states are too close to rank with confidence. One of them has a net moment of 1.0 μB per formula unit, and the values are for another. Spins are opposed in all of the Os–Os pairs at 5.99 Å and in none at 6.01 Å.", "This is the lowest state found from 18 collinear starts. The list's distances and energies, per Os, are from rougher runs with fewer k-points, on one structure close to the final one. With the two compared states relaxed and with the full k-points, this state lies 2.8 meV per Os below parallel spins. With the full k-points, and relaxed, the order of another kind that might have come closest (at 0 in the rougher runs) lies 2.9 meV per Os above this state. The list leaves out further states, from +0.5 up.", "Parallel spins gain 38 meV per Os on leaving the crystal's symmetry, under which the electrons share a degenerate level's orbitals equally. That comes from filling some of those orbitals rather than others, together with the distortion, and mostly from the filling if the atoms hardly move. The comparison of the orders allows for it."]}}